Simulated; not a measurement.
{"formula": "LaPd4Cu", "space_group": "Cmmm", "property": "relaxed structure and formation energy", "method": {"name": "r²SCAN", "program": "dft", "known_error": "On alloys and other crystals with few anions or none in our tests, it missed measured formation enthalpies by 0.05 eV per atom and volumes by 1.5% on average. Its competing phases and elements may have used one too. Put on one zero, their energies agreed within 0.13 meV per atom in nine of ten, but about one magnetic run in fifty ended in another state."}, "notes": ["A learned potential took the relaxation's first steps, and DFT finished it. No distortion of lower symmetry was looked for, except any that an order of spins or orbitals brings, so the crystal may be unstable against one.", "The hull is built from a list of measured and predicted phases of these elements, in the same method. Most of those were relaxed by a learned potential and then loosely by DFT, which in a few left the potential's cell as it was.", "In our tests the cohesive energies of 22 transition metals missed by 0.4 eV per atom on average, and a compound carries its elements' errors in proportion.", "The states at the Fermi level are averaged over about 0.1 eV.", "A label such as Pd1 counts that element's sites, in the structure's order.", "The formation energy is relative to double hcp La, fcc Pd (ferromagnetic in r²SCAN, unlike the real metal; the moments lower it by about 10 meV per atom) and fcc Cu."], "caution": "Some of these results are doubtful; see the notes after them.", "values": {"formation_energy_eV_per_atom": -0.602, "energy_above_hull_meV_per_atom": 0, "cohesive_energy_eV_per_atom": 4.64, "band_gap_eV": 0.0, "states_at_fermi_level_per_eV_per_atom": 0.41, "unenhanced_sommerfeld_coefficient_mJ_per_K2_per_mol_of_atoms": 0.97, "density_g_per_cm3": 9.78, "volume_Å3_per_atom": 17.78, "magnetic_order": "none", "dimensions_of_bonding": 3, "is_polar": false, "nearest_neighbours_Å": {"Pd–Cu": 2.59, "La–Pd": 2.98}, "neighbours": {"La": "14 Pd (2 at 2.98, 4 at 3.08 and 8 at 3.41 Å) and 4 Cu at 3.52 Å", "Pd1": "2 Cu at 2.59 Å, 6 Pd (4 at 2.72 and 2 at 2.73 Å) and 4 La at 3.41 Å [distorted icosahedron]", "Pd2": "2 Cu at 2.63 Å, 7 Pd (4 at 2.72, 1 at 2.82 and 2 at 3.15 Å) and 3 La (1 at 2.98 and 2 at 3.08 Å)", "Cu": "8 Pd (4 at 2.59 and 4 at 2.63 Å) and 4 La at 3.52 Å [icosahedron]"}, "lowest_mixture_of_other_formulas": [{"formula": "La4Pd12Cu", "space_group": "Im-3m", "share_of_atoms": 0.567, "formation_energy_eV_per_atom": -0.788, "structure_is_by_analogy": true}, {"formula": "LaPd8Cu4", "space_group": "I4/mmm", "share_of_atoms": 0.433, "formation_energy_eV_per_atom": -0.345, "structure_is_from": "OQMD"}], "energy_above_that_mixture_meV_per_atom": -6}, "structure": {"cell": {"a": 5.47, "b": 8.789, "c": 4.437}, "sites": [["La", "2a", 0, 0, 0], ["Pd", "4f", 0.25, 0.25, 0.5], ["Pd", "4i", 0, 0.3395, 0], ["Cu", "2c", 0.5, 0, 0.5]], "relaxed_in": "r²SCAN", "before_relaxation": {"source": "a guess, made by putting other elements into another crystal's structure, and relaxing or resizing it with learned potentials", "space_group": "Cmmm", "cell": {"a": 5.459, "b": 8.825, "c": 4.431}, "sites": [["La", "2a", 0, 0, 0], ["Pd", "4f", 0.25, 0.25, 0.5], ["Pd", "4i", 0, 0.3403, 0], ["Cu", "2c", 0.5, 0, 0.5]]}}, "notes_on_the_results": {"notes": ["Learned potentials relaxed some other structures of this formula and put them higher, and DFT didn't calculate them, so one may still be lower. The nearest is in space group P-6m2, and is estimated to lie about 35 meV per atom higher.", "The relaxed crystal is itself among the listed phases, one built by analogy with a form of NdNi₄Cu.", "No lower state came from starting with parallel spins."]}, "run_times": {"relaxation_and_ground_state": ["The learned potential PET-MAD, first guess at the structure, which DFT may not use (6 atoms): 8 s on 4 vCPUs (AMD EPYC).", "r²SCAN single point, 5 runs (6 atoms): from 9 s (288 k-points, light settings) to 17 s (768 k-points) on 4 vCPUs (AMD EPYC), summing to 64 s.", "r²SCAN relaxation (6 atoms, 360 k-points, 6 steps): 24 s on 4 vCPUs (AMD EPYC).", "r²SCAN single point with band energies (6 atoms, 504 k-points, bands at 325 k-points): 12 s on 16 vCPUs (AMD EPYC).", "Together these used 9.6 vCPU-minutes."]}}